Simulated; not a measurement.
{"formula": "Cu2Al2SeS3", "space_group": "C2", "property": "lattice thermal conductivity", "of": {"temperature_K": 300}, "method": {"name": "the phonons' Boltzmann equation with three-phonon, four-phonon and isotope scattering, and wave-like tunnelling between branches, on forces from r²SCAN", "program": "The DFT code, phono3py 4.13 and FourPhonon 1.3, with our own scripts for the force constants", "known_error": "In our test of r²SCAN near 300 K on 44 crystals that are bonded in three dimensions, it lay typically 13% above single crystals' measured values and 50% above polycrystals', and one in ten was off by a factor of 2."}, "notes": ["Se and S are ordered here on sites with like surroundings, over which a real sample may mix them at random. The conductivity is the ordered model's. Scattering by disorder is left out, so the disordered alloy's may be several times lower, above all where it mixes unlike masses.", "The conductivity is a mean over directions, for the perfect lattice as it is at 0 K, whether or not that survives to this temperature.", "The force constants were fitted to the forces in 178 randomly displaced supercells, with Born charges found by perturbation theory with r²SCAN.", "The strongest bonds set the cubic forces' share, which says little of a loosely held atom.", "The carriers' medians are weighted by the heat that each mode carries, and that of the free path needn't be the product of the other two. These medians follow whichever modes still carry the heat, so more scattering can raise them.", "Branches are counted from the lowest at each wavevector.", "The phonons' mesh has 1,210 wavevectors, and a listed mode's share of the heat is that of all its equivalent wavevectors together. The modes nearest Γ also stand for the longer waves that the mesh misses, so their shares, and those of the lowest frequencies, depend on the mesh.", "Tunnelling between branches is in the conductivity, and is left out of the shares of the heat and of the medians.", "The grains' walls are taken to scatter every phonon. The values by axis within one grain have the bulk crystal's tunnelling.", "Wavevectors q are in the reciprocal axes of the conventional cell.", "The remaining notes are on the crystal's structure and ground state.", "r²SCAN puts Cu's and Ag's filled d levels too high, so such a compound's gap is typically 0.6 to 1.1 eV too narrow, and can close."], "values": {"conductivity_W_per_m_K": 6.0, "conductivity_by_axis_W_per_m_K": {"a": 6.2, "b": 5.7, "c": 6.1}, "isotopically_pure_conductivity_W_per_m_K": 6.1, "conductivity_in_100_nm_grains_W_per_m_K": 2.4, "conductivity_by_axis_within_one_100_nm_grain_W_per_m_K": {"a": 2.5, "b": 2.3, "c": 2.3}, "frequency_below_which_heat_is_carried_in_100_nm_grains_cm-1": {"50%": 50, "90%": 138}, "percent_of_heat_by_the_lowest_three_branches_in_100_nm_grains": 82, "lattice_thermal_diffusivity_mm2_per_s": 3.2, "isochoric_heat_capacity_MJ_per_m3_K": 1.91, "heat_carriers": {"median_free_path_nm": 200, "median_speed_km_per_s": 2.9, "median_lifetime_ps": 64, "percent_of_heat_capacity_that_carries_half_the_heat": 0.25}, "frequency_below_which_heat_is_carried_cm-1": {"50%": 35, "90%": 64}, "percent_of_heat_by_frequency_cm-1": {"0 to 20": 17, "20 to 40": 47, "40 to 60": 23, "60 to 80": 6, "80 to 100": 2, "100 to 120": 1, "over 120": 4}, "percent_of_heat_by_branch": {"1": 46, "2": 32, "3": 15, "4": 1, "5": 1, "6": 0, "7 to 24": 5}, "modes_that_carry_the_most_heat": [{"branch": 1, "at": "q = (0, 1/11, 0)", "equivalent_wavevectors": 2, "frequency_cm-1": 17, "speed_km_per_s": 3.5, "lifetime_ps": 280, "percent_of_heat": 4.4}, {"branch": 1, "at": "q = (0, 0, 1/11)", "equivalent_wavevectors": 2, "frequency_cm-1": 17, "speed_km_per_s": 3.4, "lifetime_ps": 280, "percent_of_heat": 4.4}, {"branch": 1, "at": "q = (1/5, 0, −1/11)", "equivalent_wavevectors": 2, "frequency_cm-1": 17, "speed_km_per_s": 2.9, "lifetime_ps": 290, "percent_of_heat": 3.5}, {"branch": 3, "at": "q = (0, 1/11, 0)", "equivalent_wavevectors": 2, "frequency_cm-1": 31, "speed_km_per_s": 5.3, "lifetime_ps": 81, "percent_of_heat": 3.1}, {"branch": 2, "at": "q = (1/5, 1/11, −1/11)", "equivalent_wavevectors": 4, "frequency_cm-1": 27, "speed_km_per_s": 3.2, "lifetime_ps": 120, "percent_of_heat": 3.0}, {"branch": 3, "at": "q = (1/5, 0, 0)", "equivalent_wavevectors": 2, "frequency_cm-1": 35, "speed_km_per_s": 5.3, "lifetime_ps": 68, "percent_of_heat": 2.6}, {"branch": 1, "at": "q = (1/5, 0, 0)", "equivalent_wavevectors": 2, "frequency_cm-1": 19, "speed_km_per_s": 3.1, "lifetime_ps": 190, "percent_of_heat": 2.6}, {"branch": 2, "at": "q = (0, 0, 1/11)", "equivalent_wavevectors": 2, "frequency_cm-1": 22, "speed_km_per_s": 3.4, "lifetime_ps": 160, "percent_of_heat": 2.5}], "heat_capacity_weighted_anharmonic_linewidth_percent_of_frequency": 2.5, "cubic_forces_at_classical_thermal_displacements_percent_of_harmonic": 19, "four_phonon_percent_of_heat_carrying_phonons_scattering": 12, "tunnelling_percent_of_conductivity": 2}, "structure": {"cell": {"a": 11.871, "b": 5.365, "c": 5.369, "beta": 116.57}, "sites": [["Cu", "4c", 0.1321, 0, 0.8676], ["Al", "4c", 0.1274, 0.5205, 0.3839], ["Se", "2a", 0, 0.2625, 0], ["S", "2b", 0, 0.7578, 0.5], ["S", "4c", 0.2501, 0.2652, 0.7413]], "relaxed_in": "r²SCAN", "starting_structure": "a calculated one from the Open Quantum Materials Database"}, "ground_state": {"method": "r²SCAN", "program": "dft", "energy_above_hull_meV_per_atom": 5, "magnetic_order": "none"}, "notes_on_the_results": {"notes": ["The conductivity would be 14% higher without four-phonon scattering, and unchanged in the relaxation-time approximation.", "Our own correction for the longest sound waves, which phono3py's mesh samples poorly, gives 20% of the conductivity.", "Tunnelling isn't calculated again for the mean values without four-phonon scattering, with one isotope of each element and in grains, but is held at 0.12 W/(m K).", "By the fitted force constants, the lowest optical mode at Γ is 75 cm⁻¹, with 74% of its kinetic energy on Cu and 13% on S; and the lowest mode of the waves that double the cell, at q = (1/2, 1/2, 1/2), is 63 cm⁻¹, with 63% of its kinetic energy on Cu and 29% on Se.", "A separate calculation of its harmonic spectrum, by frozen waves, found no imaginary mode at its own wavevectors."]}, "run_times": {"this_property": ["Drawing of randomly displaced supercells: 1 s on 4 vCPUs (AMD EPYC).", "r²SCAN single point, 74 runs: from 7 s (40 atoms, 12 k-points) to 23 s (40 atoms, 24 k-points) on 16 vCPUs, summing to 14 min.", "r²SCAN single point, 108 runs: from 11 s (24 atoms, 12 k-points) to 30 s (32 atoms, 12 k-points) on 4 vCPUs (AMD EPYC), summing to 35 min.", "r²SCAN DFPT permittivity and Born charges with their ground state (8 atoms, 96 k-points, further k-points of its own for the field's response): 26 s on 16 vCPUs (AMD EPYC).", "phono3py and FourPhonon, phonon Boltzmann transport with three-phonon scattering and randomly sampled four-phonon processes, after a fit of force constants to given forces (8 atoms, 1,210 three-phonon q-points): 5.3 min on 16 vCPUs (AMD EPYC).", "Together these used 7.6 vCPU-hours."]}}